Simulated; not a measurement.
{"formula": "Na2CaAsF", "space_group": "P4/mmm", "property": "relaxed structure and formation energy", "method": {"name": "r²SCAN", "program": "dft", "known_error": "On compounds other than oxides and halides in our tests, it missed measured formation enthalpies by 0.06 eV per atom and volumes by 1.6% on average. Its competing phases and elements may have used any of our builds. Put on one zero, their energies agreed within 0.13 meV per atom in nine of ten, but about one magnetic run in fifty ended in another state."}, "notes": ["A learned potential took the relaxation's first steps, and DFT finished it. No distortion of lower symmetry was looked for, except any that an order of spins or orbitals brings, so the crystal may be unstable against one.", "The hull is built from a list of measured and predicted phases of these elements, in the same method. Most of those were relaxed by a learned potential and then loosely by DFT, which in a few left the potential's cell as it was.", "The formation energy is relative to bcc Na, fcc Ca, black As (not its usual form) and F₂ molecules.", "Our list of phases has no other structure of this formula, so none was compared.", "The gap in r²SCAN is typically 20 to 30% too narrow, by our tests."], "structure": {"cell": {"a": 4.431, "c": 4.827}, "sites": [["Na", "2e", 0, 0.5, 0.5], ["Ca", "1a", 0, 0, 0], ["As", "1c", 0.5, 0.5, 0], ["F", "1b", 0, 0, 0.5]], "relaxed_in": "r²SCAN", "before_relaxation": {"source": "a calculated one from the Alexandria database", "space_group": "P4/mmm", "cell": {"a": 4.484, "c": 4.897}, "sites": [["Na", "2e", 0, 0.5, 0.5], ["Ca", "1a", 0, 0, 0], ["As", "1c", 0.5, 0.5, 0], ["F", "1b", 0, 0, 0.5]]}}, "values": {"formation_energy_eV_per_atom": -1.774, "energy_above_hull_meV_per_atom": 41, "cohesive_energy_eV_per_atom": 3.37, "band_gap_eV": 1.75, "gap_is_direct": false, "least_direct_gap_eV": 1.8, "density_g_per_cm3": 3.15, "volume_Å3_per_atom": 18.96, "magnetic_order": "none", "dimensions_of_bonding": 3, "is_polar": false, "nearest_neighbours_Å": {"Na–F": 2.22, "Ca–F": 2.41, "Ca–As": 3.13}, "neighbours": {"Na": "2 F at 2.22 Å (180° apart), 4 Na at 3.13 Å, 4 Ca at 3.28 Å and 4 As at 3.28 Å [NaF₂As₄ octahedron, angles 85 to 95°]", "Ca": "2 F at 2.41 Å (180° apart) and 4 As at 3.13 Å [CaF₂As₄ octahedron]", "As": "4 Ca at 3.13 Å and 8 Na at 3.28 Å", "F": "4 Na at 2.22 Å and 2 Ca at 2.41 Å"}, "lowest_mixture_of_other_formulas": [{"formula": "NaCaAs", "space_group": "Pnma", "share_of_atoms": 0.6, "formation_energy_eV_per_atom": -1.058, "structure_is_from": "our own calculations"}, {"formula": "NaF", "space_group": "Fm-3m", "share_of_atoms": 0.4, "formation_energy_eV_per_atom": -2.951, "structure_is_from": "the Materials Project"}], "energy_above_that_mixture_meV_per_atom": 41}, "notes_on_the_results": {"notes": ["Through its 4 As and 2 F, Na shares faces with 4 Na and 4 Ca, edges with 4 Na, and corners with 14 Na (Na–F/As–Na 123 to 180°) and 8 Ca. Through its 4 As and 2 F, Ca shares faces with 8 Na, edges with 4 Ca, and corners with 16 Na and 6 Ca (Ca–F/As–Ca 180°).", "No moments survive from a start with parallel spins.", "The band gap is indirect, from Z to Γ. The least direct gap lies at Γ."]}, "run_times": {"relaxation_and_ground_state": ["r²SCAN single point, 2 runs (5 atoms): 10 s (5×5×5 k-mesh, spin-polarised) and 10 s (392 k-points) on 4 vCPUs (Intel Xeon).", "r²SCAN relaxation (5 atoms, 5×5×5 k-mesh, 5 steps): 10 s on 4 vCPUs (Intel Xeon).", "r²SCAN single point with band energies, 2 runs (5 atoms, 5×5×5 k-mesh): 4 s (bands at 6 k-points) and 11 s (bands at 88 k-points) on 4 vCPUs (Intel Xeon).", "Together these used 3.0 vCPU-minutes."]}}